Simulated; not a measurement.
{"formula": "Ra3IrO6", "space_group": "C2/m", "property": "band gap", "method": {"name": "HSE06, without phonons or spin–orbit coupling", "program": "dft", "known_error": "In our one test on a magnet of a 4d or 5d metal HSE06's gap was about 2 eV wider than the measured one, and in 44 magnetic insulators of 3d metals it missed by 0.7 eV on average."}, "notes": ["Whether the gap is direct is judged in the zone of the magnetic cell, which is twice as large as the crystal's primitive cell and folds its bands.", "Spin–orbit coupling, which is left out, may change this gap.", "The remaining notes are on the crystal's structure and ground state.", "Nearly all the compounds of Ra from which the hull is built are copies of like elements' compounds, so a missing competing phase is likelier than usual.", "The magnetic orders were compared without spin–orbit coupling, which is strong on Ir, and can change which is lowest.", "r²SCAN can choose the wrong magnetic order, or give one to a crystal that really has none."], "structure": {"cell": {"a": 10.723, "b": 6.188, "c": 6.48, "beta": 123.48}, "sites": [["Ra", "2a", 0, 0, 0], ["Ra", "4i", 0.2408, 0, 0.7281], ["Ir", "2d", 0, 0.5, 0.5], ["O", "4i", 0.2947, 0, 0.2165], ["O", "8j", 0.0492, 0.2787, 0.3439]], "relaxed_in": "r²SCAN", "starting_structure": "a guess, made by putting other elements into another crystal's structure, with its cell estimated from like compounds, by learned potentials and a fit to DFT's volumes"}, "values": {"band_gap_eV": 1.94, "gap_type": "indirect", "least_direct_gap_eV": 2.04, "band_gap_with_spin_orbit_eV": null}, "ground_state": {"method": "r²SCAN", "program": "dft", "energy_above_hull_meV_per_atom": 0, "band_gap_eV": 0.82, "band_gap_with_spin_orbit_eV": 0.71, "magnetic_order": "antiferromagnetic"}, "notes_on_the_results": {"notes": ["HSE06 with spin–orbit coupling isn't set up here for magnets. The change that the coupling makes in r²SCAN would leave a gap of 1.84 eV, but what it does to this partly filled shell there needn't hold in HSE06."]}, "run_times": {"this_property": ["HSE06 single point with band energies (20 atoms, 12 k-points, bands at 9 k-points, spin-polarised): 51 s on 32 vCPUs (Intel Xeon)."]}}